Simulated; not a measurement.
{"formula": "LaAmO4", "space_group": "R-3m", "property": "relaxed structure and formation energy", "method": {"name": "r²SCAN", "program": "dft", "known_error": "On compounds of Pa to Cm in our tests, with or without rVV10, it missed over 50 measured formation enthalpies by 0.07 to 0.08 eV per atom and 147 volumes by 2.2% on average."}, "notes": ["DFT took every step of the relaxation. No distortion of lower symmetry was looked for, except any that an order of spins or orbitals brings, so the crystal may be unstable against one.", "The values with spin–orbit coupling rest on a further run, with no atom moved and the spins started along c. All the others leave it out. With Pa to Cm we haven't tested the coupling's effect on the formation energy against measurement, and it can differ much between functionals and between programs.", "The hull is built from a list of measured and predicted phases of these elements, in the same method. Most of those were relaxed by a learned potential and then loosely by DFT, which in a few left the potential's cell as it was.", "In our tests the cohesive energies of Th to Cm missed by up to 1 eV per atom.", "The density takes Am's mass number as 243.", "The states at the Fermi level are averaged over about 0.1 eV.", "A label such as O1 counts that element's sites, in the structure's order.", "Nearly all the compounds of Am from which the hull is built are copies of like elements' compounds, so a missing competing phase is likelier than usual.", "A partly filled 5f shell has several states in r²SCAN, and a calculation can end in one that is up to 0.1 eV per atom above the lowest, with another gap and another ranking of the magnetic orders. In our tests against measurement, r²SCAN bound trivalent americium too weakly, by about 0.8 eV for each Am atom, and tetravalent by 0.4. So it can make americium divalent where it really isn't.", "The moments on americium are the spins alone, without the orbital moment, which opposes the spin and is usually as large or larger. The real moments on americium, and their order, may be quite different, or they may vanish.", "Americium has no stable isotope, so this crystal is radioactive.", "r²SCAN can give a metal moments that are too large, or that the real one lacks, and can choose the wrong order."], "caution": "Some of these results are doubtful; see the notes after them.", "values": {"formation_energy_eV_per_atom": -3.137, "energy_above_hull_meV_per_atom": 0, "cohesive_energy_eV_per_atom": 6.07, "band_gap_eV": 0.0, "states_at_fermi_level_per_eV_per_atom": 0.35, "unenhanced_sommerfeld_coefficient_mJ_per_K2_per_mol_of_atoms": 0.84, "density_g_per_cm3": 8.88, "volume_Å3_per_atom": 13.9, "magnetic_order": "ferromagnetic", "kind_of_order_is_decided_in_this_method": true, "net_moment_μB_per_formula_unit": 4.0, "formation_energy_with_spin_orbit_eV_per_atom": -3.226, "band_gap_with_spin_orbit_eV": 0.0, "states_at_fermi_level_with_spin_orbit_per_eV_per_atom": 0.37, "dimensions_of_bonding": 3, "is_polar": false, "nearest_neighbours_Å": {"Am–O": 2.14, "La–O": 2.47}, "neighbours": {"La": "8 O (6 at 2.47 and 2 at 2.56 Å) [LaO₈ cube]", "Am": "8 O (2 at 2.14 and 6 at 2.33 Å) [AmO₈ cube]", "O1": "3 Am at 2.33 Å and 1 La at 2.56 Å", "O2": "1 Am at 2.14 Å and 3 La at 2.47 Å"}, "shortest_distances_of_other_pairs_Å": {"La–Am": 3.87, "La–La": 3.92, "Am–Am": 3.92}, "lowest_mixture_of_other_formulas": [{"formula": "LaAm2O6", "space_group": "P-3m1", "share_of_atoms": 0.6, "formation_energy_eV_per_atom": -3.121, "structure_is_by_analogy": true}, {"formula": "La3AmO7", "space_group": "Cmcm", "share_of_atoms": 0.367, "formation_energy_eV_per_atom": -3.441, "structure_is_by_analogy": true}, {"formula": "O2", "space_group": "C2/m", "share_of_atoms": 0.033, "formation_energy_eV_per_atom": -0.028, "structure_is_from": "the Materials Project"}], "energy_above_that_mixture_meV_per_atom": -2}, "structure": {"cell": {"a": 3.919, "c": 18.818}, "sites": [["La", "3a", 0, 0, 0], ["Am", "3b", 0, 0, 0.5], ["O", "6c", 0, 0, 0.1362], ["O", "6c", 0, 0, 0.3861]], "relaxed_in": "r²SCAN", "before_relaxation": {"source": "a guess, made by putting other elements into another crystal's structure, with its cell estimated from like compounds, by learned potentials and a fit to DFT's volumes", "space_group": "R-3m", "cell": {"a": 3.91, "c": 18.809}, "sites": [["La", "3a", 0, 0, 0], ["Am", "3b", 0, 0, 0.5], ["O", "6c", 0, 0, 0.1349], ["O", "6c", 0, 0, 0.3864]]}}, "notes_on_the_results": {"notes": ["Through its 8 O, La shares edges with 6 La and 6 Am. Through its 8 O, Am shares edges with 6 La and 6 Am.", "The formation energy is relative to double hcp La, distorted double hcp Am (antiferromagnetic in r²SCAN, unlike the real metal) and O₂ molecules.", "Another structure of this formula, one built by analogy with a form of LaUO₄, in space group P4/mmm, lies 67 meV per atom above the crystal.", "Not all of this formula's structures in our list were calculated, and another may lie nearer to the crystal in energy than the one that is 67 meV per atom higher.", "The relaxed crystal is itself among the listed phases, one built by analogy with a form of LaUO₄.", "r²SCAN puts the filled 5f levels of americium too high and the empty ones too low, which can close a gap, and then makes its magnetic order unreliable. Such salts are usually insulators, so the real crystal may well have a gap."]}, "run_times": {"relaxation_and_ground_state": ["r²SCAN single point, 11 runs (spin-polarised): from 10 s (6 atoms, 200 k-points, light settings) to 85 s (6 atoms, 1,350 k-points) on 4 vCPUs (Intel Xeon), summing to 7.1 min.", "r²SCAN single point, 6 runs (spin-polarised): from 12 s (12 atoms, 675 k-points) to 55 s (12 atoms, 100 k-points, light settings) on 16 vCPUs (Intel Xeon), summing to 2.8 min.", "r²SCAN relaxation (6 atoms, 500 k-points, spin-polarised, 6 steps): 40 s on 16 vCPUs (Intel Xeon).", "r²SCAN single point with band energies, 2 runs (6 atoms, 1,350 k-points, spin-polarised): 17 s (bands at 46 k-points) and 30 s (bands at 300 k-points) on 16 vCPUs (Intel Xeon).", "r²SCAN single point with density of states (6 atoms, 256 k-points, 2,048-point k-mesh for the density of states, spin-polarised): 14 s on 16 vCPUs (Intel Xeon).", "r²SCAN+SOC single point with density of states (6 atoms, 256 k-points, 2,048-point k-mesh for the density of states): 69 s on 16 vCPUs (Intel Xeon).", "Together these used 2.0 vCPU-hours."]}}